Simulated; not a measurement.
{"formula": "HgZnSe2", "space_group": "I-42d", "property": "point defect", "of": {"defect": "N on Se's site"}, "method": {"name": "HSE06 supercell at one k-point, with the atoms held where r²SCAN+rVV10 left them after a search in PBEsol, and corrected for its size", "program": "VASP 6.6.1, with our DFT code for the band gap and the permittivities, and pydefect 0.10.1 for the correction"}, "notes": ["Charges from +1 to −1 were calculated, in a supercell of 48 atoms whose images lie 11.0 Å apart. There, at one mean-value k-point, away from Γ, VASP relaxed nine defect structures with PBEsol, and then, with r²SCAN+rVV10, the best at each charge that the defect held. A relaxation stops, often at its first step in the second functional, once it is predicted to gain under 4 meV more in the first or 8 meV in the second, and that gain is counted. One that runs out of steps may have up to 50 meV left. The size correction (after Kumagai and Oba) uses a static permittivity of 14.5 to 17.3 by axis, from our DFT code's perturbation theory with r²SCAN. That functional gives this crystal a direct gap of only 0.48 eV, so the permittivity is a rough one, from a coarse k-mesh that avoids the points of high symmetry.", "Only the nearest neighbours are listed, so longer bonds may be left out."], "caution": "Some of these results are doubtful; see the notes after them.", "structure": {"cell": {"a": 5.914, "c": 11.631}, "sites": [["Hg", "4a", 0, 0, 0], ["Zn", "4b", 0, 0, 0.5], ["Se", "8d", 0.2815, 0.25, 0.125]], "relaxed_in": "r²SCAN+rVV10", "starting_structure": "a calculated one from the Alexandria database"}, "values": {"host_band_gap_eV": 1.0, "stable_charges": [1, -1], "further_charges_may_be_stable": true, "transition_levels": [{"charges": "+1/-1", "above_valence_band_eV": 0.14, "below_conduction_band_eV": 0.86}]}, "ground_state": {"method": "r²SCAN+rVV10", "program": "our DFT code", "energy_above_hull_meV_per_atom": 17, "magnetic_order": "none"}, "notes_on_the_results": {"notes": ["VASP then ran HSE06 on three of the defect's structures and on the perfect cell, with the atoms held. Those are the states that were stable in r²SCAN or might become so, and the hybrid hasn't tested any other charge. The valence-band top is the perfect cell's highest level, moved by r²SCAN's step from its k-point to the true top, and the gap of 1.0 eV is HSE06's by our DFT code. These values leave out spin–orbit coupling, which narrows the ground state's gap by 0.08 eV.", "As the Fermi level rises through the gap, the defect's charge goes from +1 to −1. (+1/−1) lies 0.14 eV above the valence-band top and 0.86 eV below the conduction-band bottom. It takes more than one electron at once (negative U), and there the charge 0 lies 0.12 eV higher by a hydrogen-like estimate.", "Counting from the valence-band top, the study from r²SCAN+rVV10's energies, in the same gap, has (0/−1) shallow, about 0.02 eV from the valence-band top by a hydrogen-like model.", "At a charge of −1, it has 2 Zn at 1.95 Å and 2 Hg at 2.22 Å, where Se had 2 Zn at 2.44 Å and 2 Hg at 2.66 Å. At a charge of +1, it has 1 Se at 1.97 Å, 2 Zn at 2.00 Å and 1 Hg at 2.26 Å, where Se had 2 Zn at 2.44 Å and 2 Hg at 2.66 Å (of which 1 Hg is now 4.32 Å away), and lies 1.1 Å off the site, and one Se atom has moved 0.9 Å towards the defect's site.", "In HSE06 some of the charge is in a band at a charge of 0, so that state is left out.", "A charge of 0 came out stable in r²SCAN, and here its energy is only an estimate, so the level that skips it may be false.", "The remaining notes are on the crystal's structure and ground state.", "Only estimates put some other structures of this formula higher, so one may still be lower. They rest partly on a stored DFT result in our DFT code's r²SCAN, shifted by a fit to the scale of our DFT code's r²SCAN+rVV10, and partly on a structure that a learned potential relaxed, and DFT didn't.", "In r²SCAN+rVV10, a gap as narrow as this crystal's is often half the real one, or less."], "on_the_method": {"known_error": "Only two deep acceptors' levels were checked, which were 0.06 and 0.13 eV deeper than measured."}}, "run_times": {"this_property": ["Our DFT code, r²SCAN single point, 2 runs (8 atoms): 8 s (75 k-points) and 15 s (200 k-points) on 4 vCPUs (AMD EPYC).", "Our DFT code, r²SCAN single point with band energies, 2 runs (8 atoms, 147 k-points): 8 s (bands at 3 k-points) and 23 s (bands at 70 k-points) on 4 vCPUs (AMD EPYC).", "Our DFT code, HSE06 single point (8 atoms, 75 k-points): 44 s on 16 vCPUs (Intel Xeon).", "Our DFT code, r²SCAN single point with band energies (8 atoms, 5×5×5 k-mesh, bands at 4 k-points): 14 s on 4 vCPUs (Intel Xeon).", "Our DFT code, r²SCAN DFPT permittivity and Born charges with their ground state (8 atoms, 75 k-points): 23 min on 4 vCPUs (Intel Xeon).", "Our DFT code, r²SCAN DFPT Γ-point phonons with their ground state (8 atoms, 75 k-points): 12 min on 16 vCPUs (Intel Xeon).", "pydefect, finite-size charge corrections, 10 runs: 2 to 4 s each on 4 vCPUs (AMD EPYC), summing to 26 s.", "Its runs, timed or not, include those on the perfect crystal, and the semilocal search for the defect's structures."]}}